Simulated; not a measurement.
{"formula": "Cs3MnH5", "space_group": "I4/mcm", "property": "refractive index and optical absorption", "method": {"name": "r²SCAN by independent particles, moved to HSE06's gap, without excitons, local fields, phonons or spin–orbit coupling", "program": "dft", "known_error": "We have no test on magnets, and in our tests on 54 other crystals with direct gaps over 1.2 eV, it missed the refractive index measured below the gap by 3% on average."}, "notes": ["In a magnet one shift for all transitions is crude, and those within an ion's own shell, which colour many such crystals, are missing.", "The onsets share the error of HSE06's gap. In our tests on 44 magnetic insulators of 3d metals, HSE06 missed the measured gap, mostly an edge of absorption, by 0.7 eV on average, and was usually too wide.", "The remaining notes are on the crystal's structure and ground state.", "r²SCAN can choose the wrong magnetic order, or give one to a crystal that really has none."], "caution": "The crystal's structure or ground state is in some doubt; see the notes after the results.", "values": {"refractive_index_at_long_wavelengths": 1.73, "electronic_permittivity": 2.98, "refractive_index_at_589_nm": 1.78, "refractive_index_at_589_nm_by_polarisation": {"across c": 1.77, "along c": 1.79}, "birefringence_at_long_wavelengths": 0.016, "birefringence_at_589_nm": 0.018, "abbe_number": 19, "onset_of_direct_absorption_at_1_per_μm_eV": 3.85, "onset_above_band_gap_eV": 0.42, "onset_of_direct_absorption_at_10_per_μm_eV": 4.01, "direct_absorption_at_589_nm_per_μm": 0, "efficiency_of_an_ideal_solar_cell_0.5_μm_thick_by_direct_absorption_percent": 0.6}, "structure": {"cell": {"a": 8.33, "c": 12.57}, "sites": [["Cs", "4a", 0, 0, 0.25], ["Cs", "8h", 0.1806, 0.6806, 0], ["Mn", "4b", 0, 0.5, 0.25], ["H", "4c", 0, 0, 0], ["H", "16l", 0.1202, 0.6202, 0.3346]], "relaxed_in": "r²SCAN", "starting_structure": "a calculated one from the Materials Project"}, "ground_state": {"method": "r²SCAN", "program": "dft", "energy_above_hull_meV_per_atom": 0, "magnetic_order": "antiferromagnetic"}, "notes_on_the_results": {"notes": ["Every transition is moved up by 0.90 eV, which makes the least direct gap 3.44 eV, as in HSE06. That is also its band gap, to within 0.02 eV.", "The transition across r²SCAN's least direct gap is weak: its Kane energy 2|p|²/m is 0.14 eV, as a mean over polarisations (0.00 across c and 0.41 along c). The first transition at that point whose mean Kane energy is 1 eV or more lies 1.32 eV higher.", "Direct absorption that is under 1 per μm, but can still matter in a thick piece, begins at the least direct gap of 3.44 eV.", "The polarisations' onsets lie close together: their spread, from where one reaches 1 per μm to where all do, is 0.01 eV.", "Up to 10 eV, the mean ε₂, smoothed, has peaks of 1.2 at 4.2 eV, 3.4 at 5.7 eV, 3.8 at 7.1 eV and 2.1 at 8.7 eV.", "The remaining notes are on the crystal's structure and ground state.", "Without a U, the gap in r²SCAN of a compound with moments on an open d shell can be several times too narrow."]}, "run_times": {"this_property": ["HSE06 single point with band energies (36 atoms, 8 k-points, bands at 4 k-points, spin-polarised): 38 s on 32 vCPUs (AMD EPYC).", "r²SCAN single point with independent-particle optics, 2 runs (36 atoms, 64 k-points, spin-polarised): 36 s (1 k-point for the optics, 91 empty bands) and 26 min (179 empty bands) on 16 vCPUs (AMD EPYC).", "Together these used 7.4 vCPU-hours."]}}